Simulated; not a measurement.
{"formula": "K2MnH9", "space_group": "P-62m", "property": "refractive index and optical absorption", "method": {"name": "r²SCAN by independent particles, moved to HSE06's gap, without excitons, local fields, phonons or spin–orbit coupling", "program": "dft", "known_error": "In our tests on 54 crystals with direct gaps over 1.2 eV, it missed the refractive index measured below the gap by 3% on average, while Abbe numbers were about a quarter too high, and absorption near the edge was often only half the measured."}, "notes": ["The onsets share the error of HSE06's gap. In our tests on eight compounds of Cr, Fe, Co or Ni without moments, HSE06's gap was always wider than the measured one, by 0.5 to 2.3 eV, about as much as it lay above plain r²SCAN's.", "The remaining notes are on the crystal's structure and ground state.", "The gap in r²SCAN is typically 20 to 30% too narrow, by our tests."], "structure": {"cell": {"a": 9.196, "c": 5.371}, "sites": [["K", "3f", 0.4089, 0, 0], ["K", "3g", 0.7385, 0, 0.5], ["Mn", "1a", 0, 0, 0], ["Mn", "2d", "1/3", "2/3", 0.5], ["H", "3f", 0.8348, 0, 0], ["H", "6i", 0.1203, 0, 0.1981], ["H", "6k", 0.1535, 0.5219, 0.5], ["H", "12l", 0.2307, 0.6922, 0.2952]], "relaxed_in": "r²SCAN", "starting_structure": "a guess, made by putting other elements into another crystal's structure, and relaxing or resizing it with learned potentials"}, "values": {"refractive_index_at_long_wavelengths": 1.71, "electronic_permittivity": 2.91, "refractive_index_at_589_nm": 1.74, "birefringence_at_long_wavelengths": 0.0, "birefringence_at_589_nm": 0.001, "abbe_number": 34, "onset_of_direct_absorption_at_1_per_μm_eV": 5.63, "onset_above_band_gap_eV": 0.28, "onset_of_direct_absorption_at_10_per_μm_eV": 5.77, "direct_absorption_at_589_nm_per_μm": 0, "efficiency_of_an_ideal_solar_cell_0.5_μm_thick_by_direct_absorption_percent": 0.0}, "ground_state": {"method": "r²SCAN", "program": "dft", "energy_above_hull_meV_per_atom": 0, "magnetic_order": "none"}, "notes_on_the_results": {"notes": ["Every transition is moved up by 1.10 eV, which makes the least direct gap 5.45 eV, as in HSE06. The band gap in HSE06 is 5.35 eV, and without phonons nothing is absorbed between the two.", "The transition across r²SCAN's least direct gap, at A, is forbidden or nearly so: its Kane energy 2|p|²/m is under 0.01 eV. The first transition at that point whose mean Kane energy is 1 eV or more lies 1.34 eV higher.", "Some polarisation reaches 1 per μm at 5.61 eV, and at 5.80 eV all of them do, a spread of 0.19 eV. By axis, it is first reached at 5.61 eV across c and 5.80 eV along c.", "Up to 12 eV, the mean ε₂, smoothed by 0.1 eV, has peaks of 1.6 at 6.3 eV and 6.1 at 8.2 eV."]}, "run_times": {"this_property": ["HSE06 single point with band energies (36 atoms, 16 k-points, bands at 2 k-points): 31 s on 16 vCPUs (Intel Xeon).", "r²SCAN single point with independent-particle optics (36 atoms, 54 k-points, 170 bands, k·p interpolation between the k-points): 2.6 min on 4 vCPUs (Intel Xeon).", "r²SCAN single point with independent-particle optics (36 atoms, 54 k-points, 1 k-point for the optics, 72 empty bands): 55 s on 4 vCPUs (Intel Xeon).", "Together these used 22 vCPU-minutes."]}}